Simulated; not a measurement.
{"formula": "ScMnGe", "space_group": "P-62m", "property": "surface energy and work function", "of": {"face": "(0 0 0 1)", "terminations": ["Sc3Ge, with Mn3Ge2 at 1.98 Å beneath it as cut", "Mn3Ge2, with Sc3Ge at 1.98 Å beneath it as cut"]}, "method": {"name": "r²SCAN on a slab", "program": "dft", "known_error": "In our r²SCAN tests on four faces of Fe and Ni, work functions were 0.25 to 1.0 eV too low, and Fe's mean surface energy matched measurement; other magnets' are untested."}, "notes": ["Those differ slightly, which adds to the error of any difference between the runs, and can by itself fail a check.", "The slab was started in the crystal's magnetic order, and no other was tried at the face.", "The surface stress is rough: in our test on one face of a metal, it went from 0.8 to 1.9 N/m with the mesh and the thickness.", "The moments are sizes, for each element's outermost atoms, however deep those lie. Each is within a sphere whose radius is about 0.4 of its atom's shortest bond, so a change in that bond at the face changes the value by that alone.", "The slab's two sides differ, so its energy and stress are their means, and any pair of numbers is in the order of the terminations.", "The slab is bare and stoichiometric. A learned potential (PET-OMat) chose its cut and starting positions, from which r²SCAN relaxed it, with its middle held. A reconstruction may have been missed, and no other thickness was tried.", "The remaining notes are on the crystal's structure and ground state.", "r²SCAN can give a metal moments that are too large, or that the real one lacks, and can choose the wrong order.", "r²SCAN's large moments on Mn made several metals' volumes over 5% too large in our tests."], "caution": "The crystal's structure or ground state is in some doubt; see the notes after the results.", "values": {"mean_surface_energy_J_per_m2": 1.69, "work_function_eV": [3.69, 4.45], "mean_tensile_surface_stress_averaged_over_directions_N_per_m": 1.1, "outer_atoms_move_out_from_slab_middle_A": [{"Sc": -0.1, "Ge": 0.08}, {"Mn": 0.05, "Ge": -0.02}], "moment_within_spheres_of_topmost_atoms_μB": [{"Mn": 3.5}, {"Mn": 3.95}], "their_moment_within_spheres_in_the_crystal_μB": [{"Mn": 3.54}, {"Mn": 3.54}]}, "structure": {"cell": {"a": 6.725, "c": 3.966}, "sites": [["Sc", "3f", 0.4185, 0, 0], ["Mn", "3g", 0.7583, 0, 0.5], ["Ge", "1a", 0, 0, 0], ["Ge", "2d", "1/3", "2/3", 0.5]], "relaxed_in": "r²SCAN", "starting_structure": "a calculated one from the Materials Project", "slab": {"atoms": 54, "thickness_A": 11.9, "surface_cell": {"a": 6.75, "b": 11.61, "gamma": 89.6}}}, "ground_state": {"method": "r²SCAN", "program": "dft", "energy_above_hull_meV_per_atom": 0, "magnetic_order": "antiferromagnetic"}, "notes_on_the_results": {"notes": ["The cut breaks 23.0 Sc–Mn (3.01 to 3.18 Å), 15.3 Sc–Ge (2.81 to 2.84 Å) and 7.7 Mn–Ge (2.55 to 2.58 Å) bonds per nm², for the two new faces together.", "The remaining notes are on the crystal's structure and ground state.", "In its magnetic order, a distortion strains the crystal by up to 0.4% and shifts atoms by up to 0.03 Å, which is averaged out in the structure that is given."]}, "run_times": {"this_property": ["The learned potential PET-OMat, first guess at the structure, which DFT may not use (18 atoms): 7 s on 4 vCPUs (Intel Xeon).", "The learned potential PET-OMat, screening and relaxations of candidate slabs, 3 runs (at most 96 atoms): from 44 s (1 face) to 2.8 min (9 faces) on 16 vCPUs, summing to 4.4 min.", "r²SCAN relaxation in a fixed cell (72 atoms, 16 k-points, spin-polarised, cell with vacuum, 6 steps): 10 min on 32 vCPUs (AMD EPYC).", "r²SCAN relaxation in a fixed cell, 3 runs (spin-polarised, cell with vacuum): from 89 s (18 atoms, 60 k-points, 5 steps) to 5.3 min (54 atoms, 24 k-points, 6 steps) on 16 vCPUs (AMD EPYC), summing to 8.4 min.", "r²SCAN single point (72 atoms, 30 k-points, spin-polarised, cell with vacuum): 43 min on 32 vCPUs (AMD EPYC).", "r²SCAN single point, 6 runs (spin-polarised): from 80 s (18 atoms, 126 k-points, cell with vacuum) to 5.0 min (54 atoms, 45 k-points, cell with vacuum) on 16 vCPUs (AMD EPYC), summing to 15 min.", "Together these used 36 vCPU-hours.", "These runs were for 4 cuts of its faces together."]}}